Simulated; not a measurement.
{"formula": "In2O3", "crystal": "In2O3", "space_group": "Ia-3", "property": "how much a point defect lowers the lattice thermal conductivity", "of": {"defect": "Cu between the atoms", "charge": 1, "unpaired_electrons": 0, "masses_amu": {"Cu": 63.5}, "1e20_per_cm3_as_percent_of_the_atoms": 0.13}, "series": ["Defects between the atoms in In2O3, at a charge of +1, as scatterers of heat", "Cu between the atoms in In2O3, at each charge, as a scatterer of heat", "Cu between the atoms in different crystals, at a charge of +1, as a scatterer of heat"], "method": {"programs": "VASP 6.6.1 for the forces, phono3py 4.13 for three-phonon scattering and the Boltzmann equation, FourPhonon 1.3 for four-phonon scattering, and our own scripts for the sum over the three lowest branches, isotope scattering (by Tamura's formula), relaxations, force constants and T-matrix", "steps": ["The defect's spin and starting structure were taken from a separate search of ours in VASP, among several structures. By that search's energies in r²SCAN, set against HSE06's band edges, this is its stable charge for Fermi levels from 1.43 to 2.58 eV above the valence-band top, in a gap of 2.61 eV.", "It was relaxed in r²SCAN in supercells of 80 and 160 sites, and from r²SCAN's structure in HSE06 and in PBEsol in 80, each at that method's own lattice constants, in a uniform background charge. Its distances and stretching constants are given for the large supercell in r²SCAN, and for the small one in the other two.", "In each of those, force constants were calculated for the guest and its first neighbours, and for any far-moved or spin-bearing atoms and their neighbours, by moves of ±0.02 Å, with symmetry used for equivalent atoms. In r²SCAN's small supercell that was done for the nearest 18 atoms, out to about the second neighbours, and every method takes the outer ones' part from there. HSE06 and PBEsol take the change from the small supercell to the large one from r²SCAN. Further out, to about 9 Å, the change in the force constants comes from the defect's strain and the pure crystal's third-order constants.", "Each phonon's rate of scattering is the T-matrix's, which holds to all orders for one defect in an endless crystal (after Mingo and others, 2010). It's averaged over the defect's orientations, multiplied by the concentration, and added to the phonon's other rates. A rate that is given for a frequency is a weighted mean over the phonons within about 12% of it, each scaled to it as the fourth power (or within about 20% and as the square, for the pure crystal's). So near a sharp resonance it can be far from the rate at that very frequency. Mass and bonds interfere, so their separate parts don't add up to the whole. A resonance here is a frequency at which one scattering channel's phase shift rises through an odd multiple of π/2, where that channel scatters as strongly as it can. It may be sharp or very broad, and is counted only if the shift goes on by at least 0.1π before it falls back. The shifts are found with the crystal's spectrum smoothed over about 0.2% of its highest frequency, so a resonance that needs a sharper feature of that spectrum, such as a flat band's edge, isn't counted. In 200 tests on coarser grids of frequencies and wavevectors, 96% gave the same result within 3%. In the others the lowest resonance moved by up to 60%, or was found on only one grid.", "The pure crystal was relaxed in each method, at 0 K and with no thermal expansion. HSE06's was relaxed in r²SCAN with the hybrid's change in the forces and stress added, as found in a supercell of 80 atoms.", "Its harmonic force constants come from moving each atom by ±0.02 Å, in r²SCAN in a supercell of 160 atoms. HSE06's and PBEsol's are those, plus the method's own difference from r²SCAN in 80 atoms. Each supercell has one k-point, away from Γ, and a cutoff of 420 eV. The dipoles' long-range part has VASP's Born charges in PBEsol, and the electronic permittivity in r²SCAN from our DFT code. It's multiplied by 1.06 in HSE06 and 0.88 in PBEsol, as fitted to their distant force constants.", "Its third- and fourth-order constants were fitted to the forces in small, randomly shaken supercells, in r²SCAN and in PBEsol. HSE06 has no fit of its own. It takes r²SCAN's, with the third order multiplied by 1.03, the ratio of the two methods' cubic forces in one shaken supercell.", "The conductivity is the lattice's alone, with three-phonon, four-phonon and natural isotope scattering, and is a mean over directions unless one is named. Relaxation times were summed over a mesh of 343 wavevectors, except in the three lowest branches, which our own script summed over 6,000 distinct ones that crowd towards Γ. There the three- and four-phonon rates are interpolated, with the three-phonon ones near Γ calculated on meshes two and four times as fine. For longer waves than were calculated, both are taken to fall as the square of the frequency. What the full solution of the Boltzmann equation adds to the relaxation times' result was taken from a mesh of 125 wavevectors, and the tunnelling between branches was added."], "known_error": "This method missed our pass mark against measurements at 300 K. For 11 impurities that give few free carriers, r²SCAN's added thermal resistivity is typically off by a factor of 1.6, either way, where the mark was 1.5. The worst three are off by 2.5 to 3, and the conductivity itself typically by 22%. Of 21 pairs of their samples that differ clearly, 15 are in the right order. A twelfth impurity gave no result. No oxide or interstitial is in that check. It's much worse for dopants that give free carriers. For five in Si, 3C-SiC and GaN, the measured added resistivity is typically four times r²SCAN's, and can be far more, probably because the carriers' own scattering is left out. So these values aren't those of a crystal with that many free carriers. The change in the force constants is cut off beyond the nearest atoms, in every method alike. Against r²SCAN's own forces for a frozen sound wave, on ten dopants, that put the bonds' part of the scattering off by about 10% in the middle of the acoustic band, and by a typical factor of 1.5 (2.7 at worst) at the lowest frequencies tested, either way. Against published calculations of 12 defects, r²SCAN's added resistivity is within 40% for nine. For three shallow dopants it's about two to four times smaller than theirs, which we haven't explained."}, "results": {"r²SCAN": {"mean_conductivity_at_300_K_without_free_carriers_W_per_m_K": {"pure": 12.9, "1e17 per cm³": 12.9, "1e18 per cm³": 12.8, "1e19 per cm³": 12.2, "1e20 per cm³": 9.55, "1e21 per cm³": 5.19}, "defects_per_cm3_that_lower_it_by": {"a tenth": 2.4e+19, "half": 5e+20}, "with_1e20_defects_per_cm3": {"fall_at_300_K_percent": 26, "added_thermal_resistivity_at_300_K_m_K_per_kW": 27, "conductivity_at_300_K_with_part_of_the_scattering_W_per_m_K": {"the change of the bonds alone, as if the guest had no mass": 9.91}, "other_conductivities_W_per_m_K": {"at 200 K": {"pure": 22.4, "with_defects": 14.2}, "at 400 K": {"pure": 9.29, "with_defects": 7.44}, "at 600 K": {"pure": 6.12, "with_defects": 5.29}, "with boundaries that limit free paths to 20 nm, at 300 K": {"pure": 3.85, "with_defects": 3.28}, "with boundaries that limit free paths to 100 nm, at 300 K": {"pure": 6.41, "with_defects": 4.88}, "with boundaries that limit free paths to 1000 nm, at 300 K": {"pure": 10.1, "with_defects": 7.28}}, "below_which_half_of_the_heat_is_carried_by_relaxation_times_at_300_K": {"frequency_THz": {"pure": 1.6}, "free_path_nm": {"pure": 140}}, "mean_scattering_rates_of_phonons_at_300_K_per_ns": {"0.5 THz": {"by_the_defects": 0.089, "by_their_bonds_alone": 0.083, "in_the_pure_crystal": 4.0}, "1 THz": {"by_the_defects": 1.8, "by_their_bonds_alone": 1.7, "in_the_pure_crystal": 14}, "1.5 THz": {"by_the_defects": 19, "by_their_bonds_alone": 15, "in_the_pure_crystal": 30}, "2 THz": {"by_the_defects": 140, "by_their_bonds_alone": 74, "in_the_pure_crystal": 52}, "3 THz": {"by_the_defects": 72, "by_their_bonds_alone": 73, "in_the_pure_crystal": 110}, "4 THz": {"by_the_defects": 62, "by_their_bonds_alone": 64, "in_the_pure_crystal": 190}}}, "lowest_resonance": {"frequency_THz": 1.9}, "the_guest's_neighbours": [{"to": "1 O", "distance_Å": 1.87, "stretching_constant_eV_per_Å2": 10.9}, {"to": "1 O", "distance_Å": 1.89, "stretching_constant_eV_per_Å2": 9.6}, {"to": "1 O", "distance_Å": 2.08, "stretching_constant_eV_per_Å2": 4.0}, {"to": "1 In", "distance_Å": 2.39, "stretching_constant_eV_per_Å2": 8.9}, {"to": "1 In", "distance_Å": 2.58, "stretching_constant_eV_per_Å2": 4.0}], "principal_stiffnesses_against_moving_that_atom_alone_eV_per_Å2": {"Cu": [2.7, 12.9, 22.5]}}, "HSE06": {"mean_conductivity_at_300_K_without_free_carriers_W_per_m_K": {"pure": 12.3, "1e17 per cm³": 12.3, "1e18 per cm³": 12.2, "1e19 per cm³": 11.6, "1e20 per cm³": 9.03, "1e21 per cm³": 4.92}, "defects_per_cm3_that_lower_it_by": {"a tenth": 2.2e+19, "half": 4.9e+20}, "with_1e20_defects_per_cm3": {"fall_at_300_K_percent": 27, "added_thermal_resistivity_at_300_K_m_K_per_kW": 29, "conductivity_at_300_K_with_part_of_the_scattering_W_per_m_K": {"the change of the bonds alone, as if the guest had no mass": 9.36}, "other_conductivities_W_per_m_K": {"at 200 K": {"pure": 21.1, "with_defects": 13.3}, "at 400 K": {"pure": 8.93, "with_defects": 7.09}, "at 600 K": {"pure": 5.99, "with_defects": 5.14}, "with boundaries that limit free paths to 20 nm, at 300 K": {"pure": 3.85, "with_defects": 3.29}, "with boundaries that limit free paths to 100 nm, at 300 K": {"pure": 6.29, "with_defects": 4.77}, "with boundaries that limit free paths to 1000 nm, at 300 K": {"pure": 9.77, "with_defects": 6.95}}, "below_which_half_of_the_heat_is_carried_by_relaxation_times_at_300_K": {"frequency_THz": {"pure": 1.6}, "free_path_nm": {"pure": 130}}, "mean_scattering_rates_of_phonons_at_300_K_per_ns": {"0.5 THz": {"by_the_defects": 0.1, "by_their_bonds_alone": 0.096, "in_the_pure_crystal": 4.2}, "1 THz": {"by_the_defects": 2.1, "by_their_bonds_alone": 1.9, "in_the_pure_crystal": 14}, "1.5 THz": {"by_the_defects": 26, "by_their_bonds_alone": 18, "in_the_pure_crystal": 32}, "2 THz": {"by_the_defects": 130, "by_their_bonds_alone": 110, "in_the_pure_crystal": 55}, "3 THz": {"by_the_defects": 66, "by_their_bonds_alone": 71, "in_the_pure_crystal": 120}, "4 THz": {"by_the_defects": 65, "by_their_bonds_alone": 67, "in_the_pure_crystal": 210}}}, "lowest_resonance": {"frequency_THz": 1.8}, "the_guest's_neighbours": [{"to": "1 O", "distance_Å": 1.88, "stretching_constant_eV_per_Å2": 10.4}, {"to": "1 O", "distance_Å": 1.9, "stretching_constant_eV_per_Å2": 9.1}, {"to": "1 O", "distance_Å": 2.06, "stretching_constant_eV_per_Å2": 4.4}, {"to": "1 In", "distance_Å": 2.4, "stretching_constant_eV_per_Å2": 8.4}, {"to": "1 In", "distance_Å": 2.56, "stretching_constant_eV_per_Å2": 4.2}], "principal_stiffnesses_against_moving_that_atom_alone_eV_per_Å2": {"Cu": [2.4, 12.0, 21.5]}}, "PBEsol": {"mean_conductivity_at_300_K_without_free_carriers_W_per_m_K": {"pure": 12.2, "1e17 per cm³": 12.2, "1e18 per cm³": 12.1, "1e19 per cm³": 11.7, "1e20 per cm³": 9.28, "1e21 per cm³": 5.18}, "defects_per_cm3_that_lower_it_by": {"a tenth": 2.7e+19, "half": 5.8e+20}, "with_1e20_defects_per_cm3": {"fall_at_300_K_percent": 24, "added_thermal_resistivity_at_300_K_m_K_per_kW": 26, "conductivity_at_300_K_with_part_of_the_scattering_W_per_m_K": {"the change of the bonds alone, as if the guest had no mass": 9.65}, "other_conductivities_W_per_m_K": {"at 200 K": {"pure": 21.1, "with_defects": 13.9}, "at 400 K": {"pure": 8.81, "with_defects": 7.18}, "at 600 K": {"pure": 5.85, "with_defects": 5.11}, "with boundaries that limit free paths to 20 nm, at 300 K": {"pure": 3.67, "with_defects": 3.14}, "with boundaries that limit free paths to 100 nm, at 300 K": {"pure": 6.1, "with_defects": 4.71}, "with boundaries that limit free paths to 1000 nm, at 300 K": {"pure": 9.62, "with_defects": 7.09}}, "below_which_half_of_the_heat_is_carried_by_relaxation_times_at_300_K": {"frequency_THz": {"pure": 1.5}, "free_path_nm": {"pure": 130}}, "mean_scattering_rates_of_phonons_at_300_K_per_ns": {"0.5 THz": {"by_the_defects": 0.083, "by_their_bonds_alone": 0.077, "in_the_pure_crystal": 4.2}, "1 THz": {"by_the_defects": 1.7, "by_their_bonds_alone": 1.5, "in_the_pure_crystal": 14}, "1.5 THz": {"by_the_defects": 18, "by_their_bonds_alone": 13, "in_the_pure_crystal": 31}, "2 THz": {"by_the_defects": 120, "by_their_bonds_alone": 71, "in_the_pure_crystal": 56}, "3 THz": {"by_the_defects": 67, "by_their_bonds_alone": 68, "in_the_pure_crystal": 120}, "4 THz": {"by_the_defects": 57, "by_their_bonds_alone": 60, "in_the_pure_crystal": 190}}}, "lowest_resonance": {"frequency_THz": 1.9}, "the_guest's_neighbours": [{"to": "1 O", "distance_Å": 1.87, "stretching_constant_eV_per_Å2": 10.6}, {"to": "1 O", "distance_Å": 1.89, "stretching_constant_eV_per_Å2": 9.5}, {"to": "1 O", "distance_Å": 2.07, "stretching_constant_eV_per_Å2": 3.8}, {"to": "1 In", "distance_Å": 2.39, "stretching_constant_eV_per_Å2": 8.7}, {"to": "1 In", "distance_Å": 2.58, "stretching_constant_eV_per_Å2": 3.9}], "principal_stiffnesses_against_moving_that_atom_alone_eV_per_Å2": {"Cu": [2.6, 12.5, 21.9]}}}, "agreement": "At 300 K, 1e20 of these defects per cm³ lower the mean conductivity by 26% in r²SCAN, 27% in HSE06 and 24% in PBEsol. So the methods agree closely on the added resistivity, whose largest value is 1.14 times the smallest. The lowest resonance is at 1.9 THz in r²SCAN, 1.8 THz in HSE06 and 1.9 THz in PBEsol.", "structure": {"host": {"cell_in_Å": {"r²SCAN": {"a": 10.176}, "HSE06": {"a": 10.151}, "PBEsol": {"a": 10.17}}, "sites_in_r²SCAN": [["In", "8a", 0.0, 0.0, 0.0], ["In", "24d", 0.2838, 0.0, 0.25], ["O", "48e", 0.0954, 0.1402, 0.6321]], "starting_structure": "a measured one from the Crystallography Open Database"}, "the_guest's_place_in_r²SCAN_as_fractions_of_the_cell": [0.451, 0.049, 0.822], "nearby_atoms_in_r²SCAN_in_Å_from_the_guest_with_x_along_a_and_y_in_the_plane_of_a_and_b": [["Cu", 0.0, 0.0, 0.0], ["O", -0.97, -1.58, 0.23], ["O", 1.53, 1.04, 0.42], ["O", -0.87, 0.45, -1.83], ["In", 0.68, -0.67, 2.19], ["In", 0.57, 2.23, -1.16], ["In", -2.57, -0.53, -0.79], ["O", 1.92, -1.84, 0.88], ["In", 2.74, -0.48, -0.74], ["O", -0.88, 0.8, 2.81], ["O", 1.48, -1.9, -1.9], ["O", 1.91, 0.89, -2.31], ["In", 0.51, -3.09, -0.4], ["O", -0.46, 3.18, 0.44], ["In", 0.5, -0.49, -3.29], ["O", -3.17, 0.83, 0.83], ["In", -2.02, 2.35, 1.79]]}, "notes": {"on all the methods": ["These values are for this defect alone, spread at random, with no clusters or precipitates. The higher concentrations may be far more than the crystal can dissolve.", "A charged defect comes with free carriers or with other defects that balance its charge, and their own scattering is left out, as is any heat that carriers conduct. For a shallow dopant, the free carriers can scatter more than the dopant does.", "The charge's pull on the ions is included only within the supercell. In 16 tests in r²SCAN, carrying it on to 11 Å by Coulomb's law typically raised the added resistivity by about 10% (from −4 to +21%), so it's probably a little low here, unless other charges screen that pull. The rates at the lowest frequencies typically rose by half, and at most nearly threefold, while some others fell. In 56 more tests it moved the lowest resonance by over 10% in about a tenth, and at most by a factor of two.", "Spin–orbit coupling is left out.", "In r²SCAN, the added resistivity at 1e20 per cm³ changes by 3.4% without the finest mesh of wavevectors, by relaxation times, and by 1.1% if the second neighbours' own force constants come from the strain alone.", "The pure crystal's own force constants and scattering rates were calculated once beforehand, in 3,267 core-hours, which the runs below leave out.", "VASP prints its BRMIX warning once in a charged cell's first, rough run, since that starts from neutral atoms' density. That one is harmless."]}, "run_times": ["r²SCAN relaxation in VASP, 2 runs (81 atoms): 769 to 1,541 s each on 16 vCPUs (Intel Xeon).", "r²SCAN force constants in VASP, 6 runs (81 atoms): 1,608 to 2,731 s each on 16 vCPUs (AMD EPYC, Intel Xeon).", "the change in the force constants, and the supercell's stability, 8 runs: 1 to 3 s each on 4 vCPUs (AMD EPYC, Intel Xeon).", "r²SCAN relaxation in VASP (161 atoms): 7,027 s on 32 vCPUs (AMD EPYC).", "r²SCAN force constants in VASP, 11 runs (161 atoms): 2,122 to 4,512 s each on 32 vCPUs (AMD EPYC, Intel Xeon).", "the change in the force constants, matched between the supercells, 3 runs: 3 s each on 4 vCPUs (AMD EPYC).", "the T-matrix, and the Boltzmann equation in phono3py, 3 runs: 274 to 325 s each on 16 vCPUs (AMD EPYC, Intel Xeon).", "the scattering's phase shifts, for any resonances, 3 runs: 82 to 96 s each on 16 vCPUs (Intel Xeon).", "HSE06 relaxation in VASP (81 atoms): 937 s on 32 vCPUs (Intel Xeon).", "HSE06 force constants in VASP, 11 runs (81 atoms): 1,443 to 2,502 s each on 32 vCPUs (AMD EPYC, Intel Xeon).", "PBEsol relaxation in VASP (81 atoms): 211 s on 16 vCPUs (AMD EPYC).", "PBEsol force constants in VASP, 2 runs (81 atoms): 1,327 to 3,339 s each on 16 vCPUs (AMD EPYC)."]}